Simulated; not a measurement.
{"formula": "ScMgCo4", "space_group": "F-43m", "property": "magnetic ground state among collinear orders", "method": {"name": "r²SCAN", "program": "dft", "known_error": "On metals of V to Ni other than oxides and halides in our tests, it told rightly whether a magnet has a net moment or is an antiferromagnet in 82 of 96, made strong magnets' net moments 14% too large on average, and gave moments to 13 of 22 that have no magnetic order. Its competing phases and elements may have used one too. Put on one zero, their energies agreed within 0.13 meV per atom in nine of ten, but about one magnetic run in fifty ended in another state."}, "notes": ["The moments are spins alone, and a site's is that within a sphere whose radius is about 0.4 of its atom's shortest bond.", "Moments that are too large can reverse the polarisation's sign, as they do in iron.", "In our tests r²SCAN made most magnetic metals' net moments too large, a few by over half. A weak moment can be several times too large, and even a large one may not be real."], "caution": "Some of these results are doubtful; see the notes after them.", "structure": {"cell": {"a": 6.86}, "sites": [["Sc", "4a", 0, 0, 0], ["Mg", "4c", 0.25, 0.25, 0.25], ["Co", "16e", 0.6252, 0.6252, 0.6252]], "relaxed_in": "r²SCAN", "starting_structure": "a calculated one from the Open Quantum Materials Database"}, "values": {"magnetic_order": "ferromagnetic", "kind_of_order_is_decided_in_this_method": true, "net_moment_μB_per_formula_unit": 5.63, "magnetisation_T": 0.81, "site_moments_μB": {"Sc": -0.42, "Mg": -0.1, "Co": 1.75}, "spin_polarisation_at_fermi_level_percent": -62, "list_of_orders": [{"order": "parallel spins", "energy_meV_per_magnetic_atom": 0}, {"order": "spins opposed in 1/4 of the Co–Co pairs at 2.43 Å and half at 4.20 Å", "energy_meV_per_magnetic_atom": 93}, {"order": "spins opposed in 1/3 of the Co–Co pairs at 2.43 Å and 2/3 at 4.20 Å", "energy_meV_per_magnetic_atom": 124}, {"order": "spins opposed in 2/3 of the Co–Co pairs at 2.43 Å and 1/3 at 4.20 Å (1.4 μB on Co)", "energy_meV_per_magnetic_atom": 246}]}, "ground_state": {"method": "r²SCAN", "program": "dft", "energy_above_hull_meV_per_atom": 0}, "notes_on_the_results": {"notes": ["By their coarse meshes of k-points, the list's energies can be several meV off.", "The polarisation is averaged over about 0.1 eV, and is negative since it favours the minority spin.", "The opposed moments on Sc are too small to count in the order's name, and over 0.5 μB they would make it ferrimagnetic.", "This is the lowest state found from nine collinear starts. The list's distances and energies, per Co, are from rougher runs with fewer k-points, on the structure relaxed from parallel spins. With the two compared states relaxed and with the full k-points, the best other state lies 86 meV per Co higher. The list leaves out further states, from +121 up."]}}